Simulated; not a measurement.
{"formula": "C12H16O5", "space_group": "P-1", "property": "band gap", "method": {"name": "HSE06, without phonons or spin–orbit coupling, but for the values that name the coupling", "program": "dft", "known_error": "In our tests on crystals of molecules or rare-gas atoms, HSE06's gap was 2 to 4.6 eV narrower than our G₀W₀'s and 3.8 narrower than one measured band gap, though 0.3 above one edge of absorption."}, "notes": ["HSE06's band edges were sought on its k-mesh, at points where the ground state's bands lie at or near their edges, and where its own levels pointed to a narrower gap. So a place that symmetry doesn't fix is usually taken from those bands, and is only rough.", "Coordinates of k are in the reciprocal axes of the conventional cell."], "structure": {"cell": {"a": 6.155, "b": 9.826, "c": 10.56, "alpha": 112.09, "beta": 95.37, "gamma": 103.15}, "sites": [["C", "2i", 0.002, 0.2931, 0.4149], ["C", "2i", 0.0054, 0.1824, 0.0638], ["C", "2i", 0.0389, 0.3318, 0.8837], ["C", "2i", 0.0581, 0.3013, 0.6369], ["C", "2i", 0.0571, 0.4094, 0.7849], ["C", "2i", 0.1734, 0.7381, 0.0987], ["C", "2i", 0.1634, 0.8258, 0.4457], ["C", "2i", 0.19, 0.8136, 0.0103], ["C", "2i", 0.2272, 0.7967, 0.5753], ["C", "2i", 0.2181, 0.2544, 0.0493], ["C", "2i", 0.2342, 0.3272, 0.9589], ["C", "2i", 0.3544, 0.9369, 0.7048], ["H", "2i", -0.0074, 0.122, 0.1312], ["H", "2i", 0.0083, 0.6346, 0.6409], ["H", "2i", 0.0854, 0.5424, 0.2203], ["H", "2i", 0.1047, 0.2166, 0.3687], ["H", "2i", 0.1357, 0.9388, 0.4775], ["H", "2i", 0.2136, 0.5038, 0.8211], ["H", "2i", 0.2554, 0.0192, 0.7342], ["H", "2i", 0.2972, 0.8222, 0.385], ["H", "2i", 0.3263, 0.732, 0.1538], ["H", "2i", 0.3568, 0.8686, -0.0008], ["H", "2i", 0.337, 0.5515, 0.6109], ["H", "2i", 0.3709, 0.2543, 0.1094], ["H", "2i", 0.392, 0.9048, 0.7907], ["H", "2i", 0.3998, 0.381, 0.9458], ["H", "2i", 0.5017, 0.3343, 0.6145], ["H", "2i", 0.5154, 0.9924, 0.6862], ["O", "2i", 0.1052, 0.3904, 0.5578], ["O", "2i", 0.224, 0.2209, 0.6327], ["O", "2i", 0.3673, 0.6938, 0.5287], ["O", "2i", 0.4466, 0.653, 0.6387], ["O", "2i", 0.4437, 0.3337, 0.698]], "relaxed_in": "r²SCAN+rVV10", "starting_structure": "a measured one from the Crystallography Open Database"}, "values": {"band_gap_eV": 5.27, "gap_type": "indirect, but nearly direct", "valence_top_at": "zone-boundary point k = (0, 0, 0.5)", "conduction_bottom_at": "near k = (−0.31, 0.01, 0.56)", "least_direct_gap_eV": 5.29, "least_direct_gap_at": "zone-boundary point k = (0, 0, 0.5)", "band_gap_with_spin_orbit_eV": 5.27}, "ground_state": {"method": "r²SCAN+rVV10", "program": "dft", "energy_above_hull_meV_per_atom": 338, "band_gap_eV": 4.45, "magnetic_order": "none"}, "notes_on_the_results": {"notes": ["Spin–orbit coupling doesn't change the gap in r²SCAN on this structure, and so is taken not to change HSE06's.", "The remaining notes are on the crystal's structure and ground state.", "Its volume ends 5% smaller than in the measured structure from which it began. The calculation leaves out thermal and zero-point expansion."]}, "run_times": {"this_property": ["HSE06 single point with band energies (66 atoms, 12 k-points, bands at 8 k-points): 50 s on 16 vCPUs (Intel Xeon).", "r²SCAN single point, 2 runs (66 atoms): 7 s (24 k-points) and 50 s (96 k-points) on 16 vCPUs.", "r²SCAN single point with band energies, 2 runs (66 atoms, 24 k-points, bands at 53 k-points): 36 to 63 s each on 16 vCPUs (Intel Xeon).", "r²SCAN+SOC single point with band energies (66 atoms, 24 k-points, with a search for the band edges over many further k-points): 83 s on 16 vCPUs (Intel Xeon).", "Together these used 77 vCPU-minutes.", "Of these, the runs added for a study of the band edges with spin–orbit coupling (methods run: r²SCAN, r²SCAN+SOC) used 64 vCPU-minutes.", "A calculation may also rest on runs that weren't added for it."]}}